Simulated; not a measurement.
{"formula": "Ba3Gd4O9", "space_group": "R32", "property": "refractive index and optical absorption", "method": {"name": "r²SCAN by independent particles, moved to HSE06's gap, without excitons, local fields, phonons or spin–orbit coupling", "program": "dft", "known_error": "We have no test on magnets, and in our tests on 54 other crystals with direct gaps over 1.2 eV, it missed the refractive index measured below the gap by 3% on average."}, "notes": ["In a magnet one shift for all transitions is crude, and those within an ion's own shell, which colour many such crystals, are missing. r²SCAN misplaces the f levels of Gd, so the transitions from or to them are unreliable.", "The remaining notes are on the crystal's structure and ground state.", "The gap in r²SCAN is typically 20 to 30% too narrow, by our tests.", "r²SCAN can choose the wrong magnetic order, or give one to a crystal that really has none."], "caution": "The crystal's structure or ground state is in some doubt; see the notes after the results.", "values": {"refractive_index_at_long_wavelengths": 1.96, "electronic_permittivity": 3.85, "refractive_index_at_589_nm": 2.0, "refractive_index_at_589_nm_by_polarisation": {"across c": 2.0, "along c": 2.01}, "birefringence_at_long_wavelengths": 0.012, "birefringence_at_589_nm": 0.015, "abbe_number": 35, "onset_of_direct_absorption_at_1_per_μm_eV": 4.75, "onset_above_band_gap_eV": 0.15, "onset_of_direct_absorption_at_10_per_μm_eV": 4.94, "direct_absorption_at_589_nm_per_μm": 0, "efficiency_of_an_ideal_solar_cell_0.5_μm_thick_by_direct_absorption_percent": 0.0}, "structure": {"cell": {"a": 6.166, "c": 25.814}, "sites": [["Ba", "3a", 0, 0, 0], ["Ba", "6c", 0, 0, 0.4163], ["Gd", "6c", 0, 0, 0.1557], ["Gd", "6c", 0, 0, 0.2818], ["O", "9d", 0.4266, 0, 0], ["O", "18f", 0.0134, 0.5805, 0.4438]], "relaxed_in": "r²SCAN", "starting_structure": "a calculated one, made by putting other elements into a structure from the Materials Project or the Crystallography Open Database and relaxing it with the learned potential PET-OMat"}, "ground_state": {"method": "r²SCAN", "program": "dft", "energy_above_hull_meV_per_atom": 33, "magnetic_order": "antiferromagnetic", "kind_of_order_is_decided_in_this_method": false}, "notes_on_the_results": {"notes": ["Every transition is moved up by 1.07 eV, which makes the least direct gap 4.60 eV, as in HSE06. That is also its band gap.", "The transition across r²SCAN's least direct gap, at Γ, is weak: its Kane energy 2|p|²/m is 0.64 eV, as a mean over polarisations (0.00 across c and 1.9 along c). The first transition at that point whose mean Kane energy is 1 eV or more lies 1.68 eV higher.", "Some polarisation reaches 1 per μm at 4.63 eV, and at 4.82 eV all of them do, a spread of 0.19 eV. By axis, it is first reached at 4.82 eV across c and 4.63 eV along c.", "Up to 12 eV, the mean ε₂, smoothed, has peaks of 0.87 at 5.0 eV, 4.3 at 7.5 eV and 4.7 at 9.0 eV.", "The onsets share the error of HSE06's gap. In our tests on crystals other than halides to which it gave 4 to 6 eV, HSE06 missed 14 measured band gaps by 0.4 eV on average, nearly always too narrow, and 28 edges of absorption by as much, either way.", "The remaining notes are on the crystal's structure and ground state.", "The magnetic order is undecided, since the lowest states are too close to rank with confidence.", "The gap depends on the order: in r²SCAN and on the same k-points, another state, with a net moment of 14.0 μB per formula unit, has a gap that is 0.19 eV narrower."]}, "run_times": {"this_property": ["HSE06 single point with band energies (16 atoms, 25 k-points, bands at 4 k-points, spin-polarised): 63 s on 16 vCPUs (AMD EPYC).", "r²SCAN single point with independent-particle optics, 2 runs (16 atoms, 196 k-points, spin-polarised): 60 s (1 k-point for the optics, 94 empty bands) and 11 min (120 empty bands) on 16 vCPUs (AMD EPYC).", "Together these used 3.5 vCPU-hours."]}}